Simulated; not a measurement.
{"formula": "Ca2BN2H", "space_group": "Pnma", "property": "Seebeck coefficient against doping and temperature", "of": {"carriers": "electrons"}, "method": {"name": "Boltzmann equation at a constant relaxation time, on HSE06's bands with spin–orbit coupling, as our own script fitted them to its levels and r²SCAN's", "program": "The DFT code and BoltzTraP2 26.3.1", "known_error": "In our only tests with gaps over 1 eV in r²SCAN, on three oxides and TiCoSb, whose gaps reach 2.2 eV, it fell short of all 14 measured coefficients, typically by a third. Our checks add no k-points between the lines that a note describes, so a value can occasionally be off by several times what they show, above all where many bands cross near an edge, as in a supercell."}, "notes": ["Each mass is that of one parabolic band with as many electrons and the same conductivity or Seebeck coefficient.", "The values without an axis are for grains of all orientations side by side.", "While one sign of carrier conducts, the coefficient depends on how the relaxation time changes with energy, and not on its length. The second set of values has scattering in proportion to the density of states, which in doped crystals missed measurements by more, nearly always falling short, and sometimes had the wrong sign.", "Doping only moves the Fermi level in the static crystal's bands, which is crude at 10²¹ per cm³. Phonon drag and polarons are left out, and whether the crystal can be so doped or so heated isn't calculated.", "The remaining notes are on the crystal's structure and ground state.", "The gap in r²SCAN is typically 20 to 30% too narrow, by our tests."], "caution": "Some of these results are doubtful; see the notes after them.", "values": {"net_doping_per_cm3": [1e+18, 1e+19, 1e+20, 1e+21], "seebeck_coefficient_microvolt_per_K": {"300 K": [-607, -409, -217, -67], "600 K": [-695, -497, -301, -126], "900 K": [-749, -551, -354, -168]}, "seebeck_coefficient_with_scattering_by_density_of_states_microvolt_per_K": {"300 K": [-565, -368, -178, -20], "600 K": [-640, -442, -245, -62], "900 K": [-687, -488, -291, -102]}, "seebeck_coefficient_by_axis_microvolt_per_K": {"a": {"300 K": [-602, -404, -213, -66], "600 K": [-689, -490, -295, -118], "900 K": [-739, -540, -343, -156]}, "b": {"300 K": [-616, -419, -227, -85], "600 K": [-718, -520, -325, -152], "900 K": [-775, -577, -380, -193]}, "c": {"300 K": [-607, -409, -216, -52], "600 K": [-684, -486, -289, -110], "900 K": [-737, -538, -341, -157]}}, "conductivity_over_relaxation_time_1e18_per_ohm_m_s": {"300 K": [0.021, 0.21, 2.1, 19], "600 K": [0.019, 0.19, 1.9, 16], "900 K": [0.016, 0.16, 1.6, 14]}, "conductivity_over_relaxation_time_by_axis_1e18_per_ohm_m_s": {"a": {"300 K": [0.028, 0.28, 2.7, 23], "600 K": [0.024, 0.24, 2.3, 20], "900 K": [0.019, 0.19, 1.9, 16]}, "b": {"300 K": [0.015, 0.15, 1.5, 16], "600 K": [0.015, 0.15, 1.5, 15], "900 K": [0.014, 0.14, 1.4, 13]}, "c": {"300 K": [0.021, 0.21, 2.1, 18], "600 K": [0.018, 0.18, 1.8, 14], "900 K": [0.014, 0.14, 1.4, 12]}}, "fermi_level_above_the_conduction_band_bottom_eV": {"300 K": [-0.12, -0.06, 0.01, 0.14], "600 K": [-0.29, -0.17, -0.05, 0.11], "900 K": [-0.5, -0.32, -0.14, 0.07]}, "conductivity_mass_in_electron_masses": {"300 K": [1.3, 1.3, 1.3, 1.5], "600 K": [1.5, 1.5, 1.5, 1.7], "900 K": [1.8, 1.8, 1.8, 2.1]}, "seebeck_mass_in_electron_masses": {"300 K": [2.4, 2.4, 2.4, 2.3], "600 K": [2.4, 2.4, 2.4, 2.4], "900 K": [2.4, 2.4, 2.4, 2.4]}, "highest_power_factor_over_relaxation_time_1e10_W_per_m_K2_s": {"300 K": 11, "600 K": 27, "900 K": 39}, "doping_at_that_power_factor_per_cm3": {"300 K": 3e+20, "600 K": 6e+20, "900 K": 1e+21}, "seebeck_coefficient_at_that_power_factor_microvolt_per_K": {"300 K": -145, "600 K": -156, "900 K": -168}, "gap_of_these_bands_eV": 4.23}, "structure": {"cell": {"a": 9.158, "b": 3.654, "c": 9.953}, "sites": [["Ca", "4c", 0.0264, 0.25, 0.1557], ["Ca", "4c", 0.1768, 0.25, 0.5241], ["B", "4c", 0.2344, 0.25, 0.8236], ["N", "4c", 0.1525, 0.25, 0.9359], ["N", "4c", 0.321, 0.25, 0.7171], ["H", "4c", 0.4592, 0.25, 0.104]], "relaxed_in": "r²SCAN", "starting_structure": "a measured one from the Crystallography Open Database"}, "ground_state": {"method": "r²SCAN", "program": "dft", "energy_above_hull_meV_per_atom": 0, "magnetic_order": "none"}, "notes_on_the_results": {"notes": ["The bands are r²SCAN's, corrected by a fit to HSE06's own levels at 38 k-points. Near the edges the fit misses a point that is left out of it by about 6 meV, on average.", "The bands have a gap of 4.23 eV, against a gap of 3.42 eV in r²SCAN with spin–orbit coupling.", "Within 0.3 eV of their bottom, the conduction bands have minima at the zone-boundary point k = (0, 0.5, 0.5) (one valley, shared by 2 bands), at a point near k = (0.29, 0, 0) (2 valleys, 0.15 eV higher) and at a point near k = (0.5, 0.41, 0) (2 valleys, 0.29 eV higher). Here k is in the reciprocal axes of the conventional cell. Valleys with a barrier of under 15 meV between them count as one. Where two bands cross, the interpolation can make the crossing look like a valley.", "The sums count the calculated bands' states within 1.2 eV of the band edges, with BoltzTraP2's limit on the Fermi function's argument (fd._FD_XMAX) set to 60. For the second set, our script finds the mean squared velocity at each energy in bins of 0.005 meV, on up to eight randomly shifted k-meshes.", "BoltzTraP2 interpolated the bands from 408 k-points that symmetry leaves distinct, and misses further points near the edges by about 2 meV. The crystal's lattice planes lie up to 10.0 Å apart, so each k-point near a band edge was put on a line of 12 across the zone, at right angles to those planes. As a check, the sums were repeated with lines of half as many, and with a Fourier series that is smoother from one line to the next, each time with other random shifts. That changes the given tables of Seebeck coefficients and conductivities by 4% or less, with a coefficient's size taken as at least 86 μV/K and at most 500.", "The highest power factor is sought among the dopings of 10¹⁷ to 10²¹ per cm³ that give the coefficient the carriers' own sign, and leave the Fermi level within 0.5 eV of the gap. At 900 K it is still rising at one of those limits."]}, "run_times": {"this_property": ["r²SCAN+SOC single point with band energies, 7 runs (24 atoms, 32 k-points): from 6 s (bands at 6 k-points) to 26 s (bands at 66 k-points) on 16 vCPUs, summing to 1.8 min.", "Gaussian-process model of a hybrid's correction to the bands, 3 runs: 1 s each on 4 vCPUs (AMD EPYC), summing to 3 s.", "HSE06+SOC single point with band energies, 2 runs (24 atoms, 12 k-points, light settings): 76 s (bands at 18 k-points) and 1.9 min (bands at 12 k-points) on 16 vCPUs.", "r²SCAN+SOC single point with band energies, 3 runs (24 atoms, 32 k-points): from 35 s to 96 s (both of those: bands at 87 k-points) on 16 vCPUs (Intel Xeon), summing to 3.0 min.", "BoltzTraP2, band interpolation and Boltzmann transport, 3 runs (24 atoms, 16 bands): from 21 s to 23 s (both of those: 408 irreducible k-points) on 4 vCPUs (AMD EPYC), summing to 65 s.", "BoltzTraP2, band interpolation and search for valleys (24 atoms, 16 bands, 152 irreducible k-points): 3 s on 4 vCPUs (AMD EPYC).", "Together these used 2.2 vCPU-hours."]}}